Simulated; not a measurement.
{"material": "Pd(001) on TiO₂(100) (rutile structure)", "family": "metal films on oxides and halides", "design": {"metal": "Pd(001)", "substrate": "TiO2(100)"}, "interface": "Pd(001) on TiO₂(100) (rutile structure)", "metal_structure": "fcc", "model": "A clean film on a clean face, at 0 K. It is strained to a common cell with at least six of its atoms to a layer, and never to a smaller one or a multiple of that, even where the two lattices match, so it usually meets the face at many different sites. The work of adhesion is the work to part them, or twice the metal's surface energy if that is less. The contact angle follows from it by the Young–Dupré equation.", "method": "r²SCAN+rVV10 with PAW, in the DFT code. The film was then moved to a slab of eight layers, relaxed beforehand in the face's smallest cell. The work to part, the DFT structure and the distances are on those eight layers, and the ceramic's surface energy is on four. Each material's crystal, the ceramic's surface energy, the metal's and an insulator's band edges were calculated once beforehand, and aren't among this design's timed runs. The crystals and edges are from the DFT code, and a surface energy whose method isn't given above is from the DFT code.", "check_against_measurements": {"summary": "The work of adhesion was compared with published wetting, mostly read at second hand (Harding 1970, Ogino 1973, Li 1992, Gladkikh 2015, and others). Nearly all is of liquid drops, whose works were divided by 0.78, the median ratio of the liquids' measured tensions to the calculated surface energies. On 46 pairs, changes were 0.73 J/m² off, against 0.84 for predicting none, but changes of substrate alone were no better than predicting none, and Fe, Co and Ni on silica came out about 1 J/m² too low. So the least change is supported only for a change of metal. A single contact angle, fitted to all pairs, does better, at 0.60. Pairs that reacted in the laboratory were left out, though some are allowed here, such as Ti on MgO. The angle was not scored, and the height and the barrier are unchecked. Three pairs that were found later, on Y₂O₃ and BaTiO₃, were missed by 0.4 to 0.6 J/m², and leave those figures nearly as they are. Only 16 of the listed crystals were compared, so the rest are unchecked, as are films of Sb, Bi and compounds.", "properties": {"work of adhesion": {"bar": "missed, with an error in a change of 0.73 J/m² where at most 0.45 was allowed, and 73% of signs right where 80% were needed", "least_change_taken_as_resolved": "0.8 J/m²"}}, "failed": {"a work of adhesion's change between two substrates": "an error in a change of 0.68 J/m², against a bar of 0.45 and 0.60 for predicting no change"}}, "warnings": ["There is no Hubbard U, and no spin unless the metal is a magnet, so electrons that pass to the oxide's cations are poorly described."], "caution": "Some of these results are doubtful; see the notes after them.", "work_of_adhesion_J_per_m2": 0.94, "work_to_part_J_per_m2": 0.94, "work_to_part_before_sides_relax_J_per_m2": null, "work_to_part_by_PET_MAD_J_per_m2": null, "given_back_as_sides_relax_J_per_m2": null, "contact_angle_degrees": 124, "metal_surface_energy_J_per_m2": 2.1, "ceramic_surface_energy_mean_of_both_faces_J_per_m2": 1.16, "first_layer_above_highest_ceramic_atom_angstrom": 1.78, "first_layer_to_nearest_ceramic_atom": {"Pd–O": {"least_angstrom": 2.1, "mean_angstrom": 2.4, "film_atoms": 11, "film_atoms_near_the_least": 8, "near_means_within_angstrom": 0.35}, "Pd–Ti": {"least_angstrom": 2.7, "mean_angstrom": 3.2, "film_atoms": 11, "film_atoms_near_the_least": 4, "near_means_within_angstrom": 0.35}}, "in_the_top_angstrom_of_a_cell_of_the_bare_face": "1 O and 1 Ti", "area_angstrom2": 81.2, "film_principal_strains": [0.0215, -0.046], "angle_as_laid_between_film_shortest_in_plane_bond_and_face_shortest_repeat_degrees": 17.3, "k_mesh": [3, 3, 1], "electron_barrier_with_HSE06_edges_eV": null, "ceramic_HSE06_gap_on_its_mesh_eV": 3.39, "barrier_range_over_the_middle_atoms_eV": null, "barrier_definition": "The bulk's HSE06 conduction edge, lined up on the electrostatic potential at the slab's middle atoms, less the slab's r²SCAN+rVV10 Fermi level. The range is the span of those atoms' line-ups. That span is between single sites of a thin, relaxed slab, and isn't the mean's error. In 173 test designs the innermost atoms alone moved the mean by at most about 0.25 eV.", "bulk_HSE06_and_r2SCAN_edges_seconds_on_16_CPUs": 7, "structure_relaxed_by_PET_MAD": {"cell_angstrom": [[0.0, -8.855, 0.0], [9.167, -2.952, 0.0], [0.0, 0.0, 27.723]], "elements": ["O", "O", "O", "O", "O", "O", "Ti", "Ti", "Ti", "Ti", "Ti", "Ti", "O", "O", "O", "O", "O", "O", "O", "O", "O", "O", "O", "O", "Ti", "Ti", "Ti", "Ti", "Ti", "Ti", "O", "O", "O", "O", "O", "O", "O", "O", "O", "O", "O", "O", "Ti", "Ti", "Ti", "Ti", "Ti", "Ti", "O", "O", "O", "O", "O", "O", "O", "O", "O", "O", "O", "O", "Ti", "Ti", "Ti", "Ti", "Ti", "Ti", "O", "O", "O", "O", "O", "O", "Pd", "Pd", "Pd", "Pd", "Pd", "Pd", "Pd", "Pd", "Pd", "Pd", "Pd", "Pd", "Pd", "Pd", "Pd", "Pd", "Pd", "Pd", "Pd", "Pd", "Pd", "Pd", "Pd", "Pd", "Pd", "Pd", "Pd", "Pd", "Pd", "Pd", "Pd", "Pd", "Pd", "Pd", "Pd", "Pd", "Pd", "Pd", "Pd", "Pd", "Pd", "Pd", "Pd", "Pd"], "positions_angstrom": [[1.616, -8.856, 5.5], [1.616, -5.904, 5.5], [6.199, -8.856, 5.5], [1.616, -2.952, 5.5], [6.199, -5.904, 5.5], [6.199, -2.952, 5.5], [2.113, -7.379, 6.474], [2.113, -4.427, 6.474], [6.697, -7.379, 6.474], [2.113, -1.476, 6.474], [6.697, -4.427, 6.474], [6.697, -10.331, 6.474], [3.302, -8.856, 7.274], [3.302, -5.904, 7.274], [7.886, -8.856, 7.274], [3.302, -2.952, 7.274], [7.886, -5.904, 7.274], [7.886, -2.952, 7.274], [0.923, -7.38, 7.854], [0.923, -4.428, 7.854], [5.506, -7.38, 7.854], [0.923, -1.476, 7.854], [5.506, -4.428, 7.854], [5.506, -10.331, 7.854], [4.449, -8.855, 8.718], [4.449, -5.903, 8.718], [9.032, -8.855, 8.718], [4.449, -2.951, 8.718], [9.032, -5.903, 8.718], [9.032, -2.951, 8.718], [3.686, -7.38, 9.639], [3.686, -4.428, 9.639], [8.27, -7.38, 9.639], [3.686, -1.476, 9.639], [8.27, -4.428, 9.639], [8.27, -10.331, 9.639], [1.398, -8.851, 10.229], [1.397, -5.902, 10.229], [5.984, -8.853, 10.212], [1.397, -2.951, 10.226], [5.978, -5.909, 10.215], [5.979, -2.953, 10.208], [2.201, -7.368, 11.088], [2.201, -4.418, 11.087], [6.797, -7.385, 11.076], [2.209, -1.467, 11.076], [6.786, -4.432, 11.052], [6.794, -10.329, 11.064], [3.284, -8.87, 11.956], [3.292, -5.907, 11.944], [7.871, -8.84, 11.94], [3.284, -2.952, 11.947], [7.865, -5.895, 11.928], [7.872, -2.944, 11.914], [1.073, -7.341, 12.604], [1.07, -4.399, 12.605], [5.668, -7.416, 12.6], [1.078, -1.448, 12.598], [5.672, -4.452, 12.584], [5.666, -10.357, 12.57], [4.497, -8.898, 13.308], [4.492, -5.943, 13.308], [9.048, -8.801, 13.342], [4.509, -3.0, 13.293], [9.061, -5.851, 13.3], [9.056, -2.902, 13.288], [3.848, -7.429, 14.278], [3.884, -4.467, 14.293], [8.412, -7.307, 14.318], [3.952, -1.544, 14.354], [8.409, -4.372, 14.266], [8.392, -10.288, 14.27], [3.55, -14.065, 16.304], [2.703, -11.334, 16.284], [1.906, -8.678, 16.312], [1.07, -14.911, 16.302], [6.898, -15.914, 16.197], [6.071, -13.288, 16.287], [5.256, -10.65, 16.224], [4.454, -16.808, 16.279], [0.276, -12.265, 16.272], [8.594, -12.495, 16.293], [7.705, -18.611, 16.243], [2.752, -15.796, 18.283], [1.903, -13.128, 18.283], [1.082, -10.478, 18.279], [0.234, -7.807, 18.279], [6.085, -17.709, 18.234], [5.274, -15.046, 18.268], [4.41, -12.343, 18.295], [3.588, -9.643, 18.295], [8.568, -16.914, 18.287], [7.745, -14.219, 18.287], [6.884, -11.513, 18.254], [3.58, -14.083, 20.277], [2.747, -11.4, 20.277], [1.914, -8.716, 20.277], [1.08, -14.888, 20.277], [6.914, -15.962, 20.277], [6.08, -13.278, 20.277], [5.247, -10.595, 20.277], [4.414, -16.767, 20.277], [0.247, -12.205, 20.277], [8.58, -12.473, 20.277], [7.747, -18.645, 20.277], [2.747, -15.828, 22.223], [1.914, -13.144, 22.223], [1.08, -10.46, 22.223], [0.247, -7.777, 22.223], [6.08, -17.706, 22.223], [5.247, -15.022, 22.223], [4.414, -12.339, 22.223], [3.58, -9.656, 22.223], [8.58, -16.901, 22.223], [7.747, -14.217, 22.223], [6.914, -11.534, 22.223]]}, "structure_relaxed_by_DFT": {"cell_angstrom": [[0.0, -8.855, 0.0], [9.167, -2.952, 0.0], [0.0, 0.0, 36.67]], "elements": ["O", "O", "O", "O", "O", "O", "Ti", "Ti", "Ti", "Ti", "Ti", "Ti", "O", "O", "O", "O", "O", "O", "O", "O", "O", "O", "O", "O", "Ti", "Ti", "Ti", "Ti", "Ti", "Ti", "O", "O", "O", "O", "O", "O", "O", "O", "O", "O", "O", "O", "Ti", "Ti", "Ti", "Ti", "Ti", "Ti", "O", "O", "O", "O", "O", "O", "O", "O", "O", "O", "O", "O", "Ti", "Ti", "Ti", "Ti", "Ti", "Ti", "O", "O", "O", "O", "O", "O", "O", "O", "O", "O", "O", "O", "Ti", "Ti", "Ti", "Ti", "Ti", "Ti", "O", "O", "O", "O", "O", "O", "O", "O", "O", "O", "O", "O", "Ti", "Ti", "Ti", "Ti", "Ti", "Ti", "O", "O", "O", "O", "O", "O", "O", "O", "O", "O", "O", "O", "Ti", "Ti", "Ti", "Ti", "Ti", "Ti", "O", "O", "O", "O", "O", "O", "O", "O", "O", "O", "O", "O", "Ti", "Ti", "Ti", "Ti", "Ti", "Ti", "O", "O", "O", "O", "O", "O", "Pd", "Pd", "Pd", "Pd", "Pd", "Pd", "Pd", "Pd", "Pd", "Pd", "Pd", "Pd", "Pd", "Pd", "Pd", "Pd", "Pd", "Pd", "Pd", "Pd", "Pd", "Pd", "Pd", "Pd", "Pd", "Pd", "Pd", "Pd", "Pd", "Pd", "Pd", "Pd", "Pd", "Pd", "Pd", "Pd", "Pd", "Pd", "Pd", "Pd", "Pd", "Pd", "Pd", "Pd"], "positions_angstrom": [[1.701, -8.859, 5.506], [1.701, -5.908, 5.506], [-2.896, -5.908, 5.508], [1.701, -2.956, 5.506], [-2.896, -2.956, 5.508], [-2.896, -0.004, 5.508], [2.202, -7.383, 6.479], [2.202, -4.432, 6.479], [-2.39, -4.432, 6.478], [2.202, -1.48, 6.479], [-2.39, -1.48, 6.478], [-2.39, 1.472, 6.478], [3.395, -8.859, 7.267], [3.395, -5.908, 7.267], [-1.191, -5.908, 7.26], [3.395, -2.956, 7.267], [-1.191, -2.956, 7.26], [-1.191, -0.004, 7.26], [0.959, -7.384, 17.051], [0.959, -4.432, 17.053], [-3.638, -4.432, 17.053], [0.962, -1.48, 17.057], [-3.633, -1.481, 17.058], [-3.633, 1.473, 17.052], [4.577, -8.852, 17.932], [4.544, -5.914, 17.946], [-0.023, -5.906, 17.896], [4.574, -2.956, 17.916], [-0.027, -2.961, 17.893], [-0.014, -0.0, 17.885], [3.705, -7.39, 18.826], [3.701, -4.429, 18.819], [-0.864, -4.433, 18.801], [3.706, -1.478, 18.817], [-0.875, -1.48, 18.787], [-0.861, 1.474, 18.8], [1.405, -8.852, 19.399], [1.406, -5.916, 19.4], [-3.152, -5.905, 19.377], [1.401, -2.956, 19.394], [-3.178, -2.971, 19.371], [-3.171, 0.011, 19.365], [2.238, -7.383, 20.287], [2.239, -4.433, 20.245], [-2.264, -4.466, 20.275], [2.276, -1.473, 20.22], [-2.332, -1.48, 20.151], [-2.241, 1.504, 20.262], [3.315, -8.877, 21.102], [3.32, -5.911, 21.081], [-1.255, -5.886, 21.109], [3.312, -2.962, 21.083], [-1.256, -2.944, 21.036], [-1.248, -0.011, 21.035], [1.111, -7.35, 21.8], [1.098, -4.424, 21.766], [-3.461, -4.461, 21.764], [1.125, -1.448, 21.751], [-3.453, -1.512, 21.711], [-3.47, 1.452, 21.71], [4.542, -8.909, 22.469], [4.538, -5.95, 22.442], [-0.006, -5.844, 22.673], [4.585, -3.013, 22.393], [-0.044, -2.883, 22.394], [-0.086, 0.047, 22.453], [3.797, -7.422, 23.353], [3.889, -4.452, 23.378], [-0.783, -4.297, 23.441], [3.949, -1.566, 23.466], [-0.81, -1.452, 23.335], [-0.917, 1.482, 23.305], [0.944, -7.384, 12.451], [0.944, -4.431, 12.452], [-3.639, -4.431, 12.448], [0.944, -1.48, 12.451], [-3.639, -1.48, 12.449], [-3.639, 1.472, 12.449], [4.564, -8.859, 13.315], [4.564, -5.906, 13.314], [-0.016, -5.906, 13.332], [4.563, -2.955, 13.318], [-0.02, -2.954, 13.339], [-0.014, -0.005, 13.336], [3.715, -7.384, 14.226], [3.714, -4.432, 14.226], [-0.873, -4.432, 14.231], [3.715, -1.48, 14.226], [-0.873, -1.479, 14.231], [-0.872, 1.472, 14.231], [1.424, -8.86, 14.749], [1.423, -5.908, 14.748], [-3.164, -5.908, 14.746], [1.422, -2.955, 14.75], [-3.166, -2.955, 14.748], [-3.166, -0.004, 14.749], [2.299, -7.383, 15.634], [2.29, -4.431, 15.631], [-2.32, -4.431, 15.637], [2.297, -1.477, 15.638], [-2.321, -1.48, 15.639], [-2.31, 1.474, 15.631], [3.243, -8.859, 16.525], [3.237, -5.908, 16.525], [-1.347, -5.907, 16.52], [3.242, -2.956, 16.522], [-1.347, -2.957, 16.517], [-1.345, -0.003, 16.518], [1.007, -7.383, 7.862], [1.007, -4.432, 7.862], [-3.576, -4.432, 7.867], [1.006, -1.48, 7.862], [-3.576, -1.48, 7.867], [-3.576, 1.472, 7.867], [4.537, -8.86, 8.724], [4.537, -5.907, 8.724], [-0.048, -5.908, 8.713], [4.537, -2.956, 8.724], [-0.048, -2.956, 8.713], [-0.048, -0.004, 8.713], [3.721, -7.383, 9.613], [3.721, -4.432, 9.613], [-0.862, -4.432, 9.607], [3.721, -1.48, 9.614], [-0.862, -1.48, 9.607], [-0.862, 1.472, 9.607], [1.436, -8.86, 10.154], [1.436, -5.907, 10.154], [-3.143, -5.908, 10.156], [1.436, -2.956, 10.154], [-3.143, -2.955, 10.156], [-3.143, -0.004, 10.156], [2.258, -7.383, 11.051], [2.257, -4.431, 11.052], [-2.312, -4.431, 11.051], [2.258, -1.48, 11.053], [-2.311, -1.479, 11.053], [-2.312, 1.472, 11.052], [3.242, -8.859, 11.928], [3.241, -5.908, 11.928], [-1.338, -5.908, 11.93], [3.241, -2.956, 11.928], [-1.338, -2.956, 11.93], [-1.338, -0.004, 11.93], [3.535, -14.047, 25.317], [2.68, -11.257, 25.24], [1.882, -8.632, 25.246], [1.081, -14.897, 25.137], [6.878, -15.914, 25.211], [6.078, -13.291, 25.274], [5.29, -10.646, 25.217], [4.442, -16.802, 25.282], [0.301, -12.302, 25.233], [8.603, -12.504, 25.29], [7.73, -18.59, 25.256], [2.734, -15.782, 27.242], [1.9, -13.112, 27.246], [1.078, -10.469, 27.246], [0.241, -7.786, 27.233], [6.083, -17.704, 27.232], [5.259, -15.034, 27.25], [4.398, -12.315, 27.256], [3.573, -9.627, 27.258], [8.582, -16.914, 27.252], [7.75, -14.226, 27.256], [6.896, -11.515, 27.235], [3.576, -14.076, 29.223], [2.743, -11.393, 29.223], [1.909, -8.71, 29.223], [1.076, -14.882, 29.223], [6.909, -15.955, 29.223], [6.076, -13.272, 29.223], [5.243, -10.588, 29.223], [4.409, -16.76, 29.223], [0.243, -12.198, 29.223], [8.576, -12.466, 29.223], [7.743, -18.638, 29.223], [2.743, -15.821, 31.168], [1.909, -13.137, 31.168], [1.076, -10.454, 31.168], [0.243, -7.77, 31.168], [6.076, -17.699, 31.168], [5.243, -15.016, 31.168], [4.409, -12.332, 31.168], [3.576, -9.649, 31.168], [8.576, -16.894, 31.168], [7.743, -14.211, 31.168], [6.909, -11.527, 31.168]]}, "notes_on_the_results": {"warnings": ["The energies of rutile's (100) slabs converge slowly with their thickness, and no thicker one was tried under this film."], "why_null": "work_to_part_before_sides_relax_J_per_m2, work_to_part_by_PET_MAD_J_per_m2 and given_back_as_sides_relax_J_per_m2 weren't calculated for the slabs that give the work to part. Values of electron_barrier_with_HSE06_edges_eV and barrier_range_over_the_middle_atoms_eV that aren't known to be sound are left out."}, "run_times": ["search of a film's placings with PET-MAD (116 atoms): 71 s on 16 vCPUs (AMD EPYC).", "r²SCAN+rVV10 relaxation of a slab, 5 runs (44 to 116 atoms): 59 to 767 s each on 16 vCPUs (AMD EPYC, Intel Xeon).", "r²SCAN+rVV10 relaxation of a joined cell (188 atoms): 283 s on 32 vCPUs (AMD EPYC).", "r²SCAN+rVV10 relaxation of a bare slab, 2 runs (144 atoms): 81 to 184 s each on 16 vCPUs (AMD EPYC).", "r²SCAN+rVV10 relaxation of a bare film in the DFT code, 2 runs (44 atoms): 57 to 59 s each on 16 vCPUs (AMD EPYC, Intel Xeon)."]}